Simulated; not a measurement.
{"formula": "CoNiPd6", "space_group": "P4/mmm", "property": "magnetocrystalline anisotropy and orbital moments", "method": {"name": "r²SCAN with spin–orbit coupling, in the projected form, by second variation, summed by tetrahedra", "program": "dft", "known_error": "On 20 ferromagnetic metals in our tests, given their measured structures and orders, it had the measured easy direction for 16 and the anisotropy constant within a factor of two for 10, but another order can reverse its sign. r²SCAN has no unique form for spins that can tilt. On 60 random magnets with small cells, in the DFT code but with smearing, older PAW data and coarser k-meshes, the spin–orbit part in its multicollinear form, which we trust less, differed from the projected form's by a median of 21%, and had the other sign for 6. In the projected form, second variation came within 10% of self-consistent runs for 56 of the 58 of those that had both."}, "notes": ["The anisotropy field is 2K/M, the magnetic hardness is √(K/μ₀M²), and the bound on the energy product is for a coercivity as large as that field.", "The anisotropy is for 0 K, and includes the dipolar energy. We haven't tested the orbital moments against measurements.", "An element's sites are numbered as they come in the structure.", "The remaining notes are on the crystal's structure and ground state.", "r²SCAN puts the magnetic metals Cr, Fe and Co too low in energy beside many of their compounds, so one that has been made can seem unstable, most of all where that element is among its competing phases.", "r²SCAN can give a metal moments that are too large, or that the real one lacks, and can choose the wrong order."], "values": {"anisotropy_constant_MJ_per_m3": 0.44, "anisotropy_energy_meV_per_magnetic_atom": 0.16, "easy_axis": "c", "direction_is_clear_of_the_k_point_error": true, "anisotropy_field_T": 2.1, "magnetic_hardness_parameter": 1.4, "bound_on_the_energy_product_kJ_per_m3": 56, "spin_magnetisation_T": 0.53, "orbital_moments_μB": {"spins along c": {"Co": 0.09, "Ni": 0.1, "Pd1": 0.029, "Pd2": 0.039, "Pd3": 0.04}, "spins along a": {"Co": 0.093, "Ni": 0.106, "Pd1": 0.038, "Pd2": 0.042, "Pd3": 0.036}}}, "structure": {"cell": {"a": 3.838, "c": 7.674}, "sites": [["Co", "1a", 0, 0, 0], ["Ni", "1b", 0, 0, 0.5], ["Pd", "1c", 0.5, 0.5, 0], ["Pd", "1d", 0.5, 0.5, 0.5], ["Pd", "4i", 0, 0.5, 0.2508]], "relaxed_in": "r²SCAN", "starting_structure": "a calculated one from the Alexandria database"}, "ground_state": {"method": "r²SCAN", "program": "dft", "energy_above_hull_meV_per_atom": 41, "magnetic_order": "ferromagnetic"}, "notes_on_the_results": {"notes": ["Spin–orbit coupling is added to the collinear state by second variation. In r²SCAN the spin moments within atomic spheres are Co 2.30, Ni 1.04, Pd1 0.34, Pd2 0.35, Pd3 0.35 μB. The magnetic atoms are taken to be those of Co and Ni.", "The easy axis is c. Spins at right angles to it, along a, cost 0.156 meV per magnetic atom more, so K = 0.44 MJ/m³, to within about 0.14 from the k-points and how they are summed.", "In meV per magnetic atom, the energy along a less that along c is made of +0.062 from spin–orbit coupling in second variation with smearing, +0.096 from removing the smearing and −0.002 from the dipolar fields between the atoms (without a sample's shape). Half the change in each element's spin–orbit energy is Co −0.023, Ni +0.040, Pd +0.038. That splits what two elements cause together equally between them, and would add up to the first part if second order were exact. The shares leave out what removing the smearing adds, so they are at best a rough guide to which element causes the anisotropy.", "Orbital moments are means over a site's atoms, projected on orthogonalised (Löwdin) atomic orbitals, in second variation, and positive where parallel to the atom's spin.", "The dipolar part is summed over the spin density of the run without spin–orbit coupling. It leaves out each atom's field on itself, taking an atom to be all the points that lie nearest to it.", "In its projected form, r²SCAN sees the spin density only along the direction that is being tested, so a tilt of the spins away from that direction has no exchange field.", "By the DFT code's own check, the state without spin–orbit coupling may be unstable. No lower one was sought, and it could have another anisotropy.", "The finest k-mesh has 11,664 points. The directions' energies are summed on it by tetrahedra, which have no smearing but converge more slowly with the k-mesh. The density, the spin and orbital moments and the elements' shares have a Gaussian smearing of 0.1 eV. The PAW data and the cutoff, of 561 eV, are the defaults of the DFT code."]}, "run_times": {"this_property": ["r²SCAN single point (8 atoms, 432 k-points, spin-polarised): 42 s on 4 vCPUs (Intel Xeon).", "NumPy and SciPy, dipolar sum over the spin density: 5 s on 4 vCPUs (Intel Xeon).", "r²SCAN single point with force-theorem magnetic anisotropy, continued from the converged state, 2 runs (8 atoms, 432 k-points, spin-polarised): 4.3 min (3,456-point k-mesh for the non-self-consistent bands) and 9.5 min (11,664-point k-mesh for the non-self-consistent bands) on 4 vCPUs (Intel Xeon).", "Together these used 58 vCPU-minutes."]}}